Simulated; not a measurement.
{"formula": "La3Si3Cl2", "space_group": "C2/m", "property": "Bader charges", "method": {"name": "r²SCAN+rVV10, with Bader's analysis of the density", "program": "our DFT code", "known_error": "In our tests on over 100 crystals, our DFT code's and VASP's mean charges of an element differed by 0.01 e in the median, and by about 0.3 e at most, in perchlorates, where our DFT code's match a calculation with all the electrons."}, "notes": ["Sites are numbered by element in the order of the structure's list, and are given only where an element's atoms differ by 0.05 e or more.", "A Bader charge is not an oxidation state: in a salt it's usually smaller, and in an alloy it also counts how the atoms share the space.", "Our own script averages the atoms' charges, and gives any maximum of the density on a bond between two like atoms of a non-metal or metalloid to those atoms.", "Electrons between the atoms, as in an electride, count as an atom's unless the density has a maximum there."], "structure": {"cell": {"a": 18.078, "b": 4.248, "c": 10.621, "beta": 97.96}, "sites": [["La", "4i", 0.0359, 0, 0.3305], ["La", "4i", 0.1167, 0, 0.9908], ["La", "4i", 0.1806, 0, 0.6483], ["Si", "4i", 0.4116, 0, 0.2229], ["Si", "4i", 0.4356, 0, 0.4491], ["Si", "4i", 0.4814, 0, 0.8886], ["Cl", "4i", 0.2032, 0, 0.3724], ["Cl", "4i", 0.2735, 0, 0.892]], "relaxed_in": "r²SCAN+rVV10", "starting_structure": "a calculated one from the Materials Project"}, "values": {"mean_charges_e": {"La": 1.56, "Si": -1.02, "Cl": -0.8}, "charges_of_unlike_sites_e": {"La1": 1.45, "La2": 1.58, "La3": 1.64, "Si1": -1.03, "Si2": -1.05, "Si3": -0.99}, "mean_basin_volumes_Å3": {"La": 22.9, "Si": 25.7, "Cl": 28.1}}, "ground_state": {"method": "r²SCAN+rVV10", "program": "our DFT code", "energy_above_hull_meV_per_atom": 0, "magnetic_order": "none"}, "run_times": {"this_property": ["Our DFT code, r²SCAN+rVV10 single point with Bader charges (16 atoms, 240 k-points): 21 s on 16 vCPUs (AMD EPYC)."]}}